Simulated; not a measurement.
{"formula": "Te", "space_group": "P3_121", "property": "a dopant's or impurity's charge states, levels and formation energy", "of": {"defect": "interstitial F"}, "series": ["Guests between the atoms in Te (P3_121)", "F between the atoms in different crystals"], "results": {"r²SCAN+rVV10": {"method": {"name": "r²SCAN+rVV10 supercell at one k-point, searched from several starting structures in PBEsol, corrected for its size, and set against HSE06's band edges, with the energies of the states that are stable or nearly so from a larger supercell of 117 atoms at four k-points", "program": "VASP 6.6.1 for the supercells and the alignment of the band edges, and our DFT code for the host's permittivities, gap in HSE06 and competing phases, with our own scripts for the search, the relaxations and the size correction", "known_error": "As it's run here, against 10 measured levels of interstitials (all in Si or Ge), this method was 0.08 eV off on average, or 7% of the gap (18% at worst), where guessing mid-gap is 27% off. Any that it didn't find in the gap (2) count as at its edge. That passed our mark. For impurities of all sorts it missed our pass mark in Ge, since it lacked over a fifth of the levels and it often mistook the change from one guest to another: 29 levels were 24% of the gap off on average, and mostly too high. The tests of the method as it's run here weren't blind: the calculation, and our rules for which values count, were refined after results on those cases had been seen, though nothing was fitted to them. Formation energies were checked only for 8 interstitial 3d metals in Si, and were 0.43 eV (16%) from measured ones on average, and mostly too low.", "formation_energies": "They are VASP's, all raised by 0.05 eV, which is our DFT code's difference from it on single points at a charge of +1, each with its own elements. That is because VASP's PAW files here are lighter."}, "values": {"host_band_gap_in_HSE06_eV": 0.61, "stable_charges": [1, -1], "transition_levels": [{"charges": "+1/-1", "above_valence_band_eV": 0.34, "below_conduction_band_eV": 0.27}], "formation_energy_with_fermi_level_at_valence_band_top_eV": {"+1": 0.86, "-1": 1.53}, "formation_energy_with_fermi_level_in_mid_gap_eV": 1.16, "growth_for_these_energies": {"favours_the_defect": "most", "chemical_potentials_from_elements_at_0_K_eV": {"F": -2.85}, "in_equilibrium_with": ["solid TeF₄ from the Materials Project"]}}, "bader_charges": {"method": "Bader's partition of r²SCAN+rVV10's density in our DFT code, on VASP's structures and spins, in units of e. They are usually much smaller than formal charges.", "by_the_cell's_charge": {"+1": {"guest": -0.76, "nearest_neighbours": [{"element": "Te", "count": 2, "mean_charge": 0.36, "in_the_perfect_crystal": 0.01}]}, "−1": {"guest": -0.8, "nearest_neighbours": [{"element": "Te", "count": 4, "mean_charge": 0.11, "in_the_perfect_crystal": -0.01}]}}}, "second_code": {"method": "Our DFT code repeated the stable states in r²SCAN+rVV10 as single points on VASP's structures and spins, with its own PAW files and its own energies of the elements. It then searched each for a lower electronic state, with the spin free and the atoms held. The structures, the band edges, any change in a larger supercell and any hydrogen-like estimate are taken from the first calculation, so those aren't checked.", "levels_above_valence_band": {"(+1/−1)": {"VASP_eV": 0.34, "dft_eV": 0.34, "difference_as_percent_of_the_gap": 1.3}}, "formation_energy_from_the_elements_in_mid_gap": {"VASP_eV": -1.73, "dft_eV": -1.68, "difference_as_percent": 2.9}, "search_by_charge": {"+1": "It found no state more than 0.05 eV lower.", "−1": "It found no state more than 0.05 eV lower."}}}, "HSE06": {"method": {"name": "HSE06 supercell at one k-point, with the atoms relaxed from where r²SCAN+rVV10 left them after a search in PBEsol, and corrected for its size, with r²SCAN+rVV10's changes of energy in a larger supercell of 117 atoms at four k-points", "program": "Our DFT code, after the semilocal runs in VASP 6.6.1, with our own scripts for the search, the relaxations and the size correction", "known_error": "As it's run here, against 9 measured levels of interstitials (all in Si or Ge), this method was 0.13 eV off on average, or 12% of the gap (28% at worst), where guessing mid-gap is 26% off. Any that it didn't find in the gap (2) count as at its edge. That missed our pass mark, since it lacked over a fifth of the levels. It gave no value for 1 more. For impurities of all sorts it missed our pass mark in Ge, since it lacked over a fifth of the levels and it often mistook the change from one guest to another: 30 levels were 24% of the gap off on average, and mostly too high. The tests of the method as it's run here weren't blind: the calculation, and our rules for which values count, were refined after results on those cases had been seen, though nothing was fitted to them."}, "values": {"host_band_gap_eV": 0.61, "stable_charges": [1, -1], "transition_levels": [{"charges": "+1/-1", "above_valence_band_eV": 0.38, "below_conduction_band_eV": 0.23}]}}, "DD-RSH-CAM": {"method": {"name": "DD-RSH-CAM supercell at one k-point, with the atoms relaxed from where r²SCAN+rVV10 left them after a search in PBEsol, and corrected for its size, with r²SCAN+rVV10's changes of energy in a larger supercell of 117 atoms at four k-points", "program": "Our DFT code, after the semilocal runs in VASP 6.6.1, with our own scripts for the search, the relaxations and the size correction", "known_error": "As it's run here, against 9 measured levels of interstitials (all in Si or Ge), this method was 0.23 eV off on average, or 20% of the gap (54% at worst), and mostly too high, where guessing mid-gap is 26% off. Any that it didn't find in the gap (2) count as at its edge. That missed our pass mark, since it lacked over a fifth of the levels. It gave no value for 1 more. For impurities of all sorts it missed our pass mark in Ge, since it lacked over a fifth of the levels and it often mistook the change from one guest to another: 30 levels were 23% of the gap off on average, and mostly too high. The tests of the method as it's run here weren't blind: the calculation, and our rules for which values count, were refined after results on those cases had been seen, though nothing was fitted to them."}, "values": {"host_band_gap_eV": 0.41, "stable_charges": [1, -1], "transition_levels": [{"charges": "+1/-1", "above_valence_band_eV": 0.29, "below_conduction_band_eV": 0.12}]}}}, "agreement": "The functionals r²SCAN+rVV10, HSE06 and DD-RSH-CAM agree that this defect can turn positive (a donor level) or negative (an acceptor level), and that it is stable at a charge of +1 and −1. A level counts here however deep it is, and needn't dope the crystal. The one level that can be compared is (+1/−1): r²SCAN+rVV10, HSE06 and DD-RSH-CAM put it 56%, 62% and 71% of the way up their gaps, and differ by 15% of the gap. These results aren't independent: the hybrids start from r²SCAN+rVV10's structures and spins, or from each other's, and try no other charge, and r²SCAN+rVV10 takes HSE06's band edges.", "formation_energy_from_the_elements_in_mid_gap": {"about": "The guest comes from its element at 0 K, and any atom that it replaces returns to its own, so no compound limits their chemical potentials. The Fermi level is in the middle of HSE06's gap, and each method has its own lowest charge there. The elements have r²SCAN's structures and magnetic orders in each method, but for weak moments and moves worth under 0.05 eV, and any change that r²SCAN found in a larger supercell is added in each. Unless it's noted otherwise, the r²SCAN and rev-vdW-DF2 values are VASP's, shifted by our DFT code's difference from it on single points in r²SCAN. The HSE06 value comes from the same code and supercells as its levels, with no dispersion forces. The rev-vdW-DF2 value comes from single points in VASP on r²SCAN's structures and spins, at each charge within 0.5 eV of the lowest in r²SCAN. HSE06's and rev-vdW-DF2's formation energies haven't been checked against measurements.", "r²SCAN+rVV10": {"program": "VASP, shifted towards our DFT code", "charge": 1, "energy_eV": -1.68}, "HSE06": {"program": "our DFT code", "charge": 1, "energy_eV": -1.41, "by_charge_with_fermi_level_at_valence_band_top_eV": {"+1": -1.71, "−1": -0.95}}, "rev-vdW-DF2": {"program": "VASP, shifted towards our DFT code", "charge": 1, "energy_eV": -1.71}, "agreement": {"on_the_sign": "they agree", "spread_eV": 0.3, "spread_as_percent_of_the_mean_size": 19}}, "explaining_quantities": {"about": "These are for the first supercell, and the charges that came out stable, except those whose energy is only an estimate. Each functional relaxes from the last one's structure, and stops once it's predicted to gain under 8 meV more (16 in r²SCAN, after its first step), so distances may be a few hundredths of an Å off its own minimum, or still the last one's. One k-point can split bonds that should be equal, by as much as 6% for a soft centre in a narrow gap, and so a splitting of that size doesn't show a real distortion. A guest's move off its site may be false too. Orbitals are Kohn–Sham ones at the supercell's one k-point, which misses the band edges, and count from that functional's own valence-band top with no correction for the cell's charge, so they aren't transition levels. The nearest atoms needn't all be bonded.", "host_band_edges_on_r²SCAN+rVV10's_structure_with_the_mean_potentials_aligned": {"r²SCAN+rVV10": {"valence_band_top_eV": 0.0, "conduction_band_bottom_eV": 0.29}, "HSE06": {"valence_band_top_eV": -0.22, "conduction_band_bottom_eV": 0.39}}, "host_static_permittivity_in_r²SCAN_principal_values": [36.9, 36.9, 52.2], "r²SCAN+rVV10": {"moments_and_shares": "within VASP's atomic spheres", "by_charge": {"+1": {"nearest_atoms_Å": {"Te": [2.16, 2.31, 3.12, 3.25]}, "largest_move_of_a_host_atom_Å": 0.77, "the_cell's_moment_μB": 0, "highest_filled_orbital": {"eV": -0.32, "percent_on_the_guest": 0}, "lowest_empty_orbital": {"eV": 0.59, "percent_on_the_guest": 0}}, "-1": {"nearest_atoms_Å": {"Te": [2.4, 2.64, 2.8, 2.88, 2.99]}, "largest_move_of_a_host_atom_Å": 0.37, "the_cell's_moment_μB": 0, "highest_filled_orbital": {"eV": -0.27, "percent_on_the_guest": 1}, "lowest_empty_orbital": {"eV": 0.66, "percent_on_the_guest": 0}}}}, "HSE06": {"moments_and_shares": "Hirshfeld's and Voronoi's, in our DFT code", "by_charge": {"+1": {"nearest_atoms_Å": {"Te": [2.15, 2.28, 3.19, 3.35]}, "largest_move_of_a_host_atom_Å": 0.77, "the_cell's_moment_μB": 0, "highest_filled_orbital": {"eV": -0.34, "percent_on_the_guest": 0}, "lowest_empty_orbital": {"eV": 1.04, "percent_on_the_guest": 1}}, "-1": {"nearest_atoms_Å": {"Te": [2.4, 2.65, 2.81, 2.87]}, "largest_move_of_a_host_atom_Å": 0.38, "the_cell's_moment_μB": 0, "highest_filled_orbital": {"eV": -0.29, "percent_on_the_guest": 1}, "lowest_empty_orbital": {"eV": 1.14, "percent_on_the_guest": 0}}}}, "DD-RSH-CAM": {"moments_and_shares": "Hirshfeld's and Voronoi's, in our DFT code", "by_charge": {"+1": {"nearest_atoms_Å": {"Te": [2.13, 2.25, 3.27, 3.38]}, "largest_move_of_a_host_atom_Å": 0.75, "the_cell's_moment_μB": 0, "highest_filled_orbital": {"eV": -0.34, "percent_on_the_guest": 0}, "lowest_empty_orbital": {"eV": 0.78, "percent_on_the_guest": 1}}, "-1": {"nearest_atoms_Å": {"Te": [2.38, 2.65, 2.8, 2.88]}, "largest_move_of_a_host_atom_Å": 0.38, "the_cell's_moment_μB": 0, "highest_filled_orbital": {"eV": -0.29, "percent_on_the_guest": 1}, "lowest_empty_orbital": {"eV": 0.85, "percent_on_the_guest": 0}}}}}, "structure": {"host": {"relaxed_in": "r²SCAN+rVV10", "relaxed_by": "our DFT code", "cell": {"a": 4.472, "c": 5.946}, "sites": [["Te", "3a", 0.2642, 0, "1/3"]], "starting_structure": "a measured one from the Crystallography Open Database"}, "defect_in_r²SCAN+rVV10": {"supercell_vectors_Å": [[-13.417, 0.0, 0.0], [-6.708, -11.619, 0.0], [-6.708, 3.873, 11.891]], "the_16_nearest_atoms_from_the_guest_by_charge_Å": {"+1": [["Te", -0.86, 1.19, 1.58], ["Te", 1.92, -0.43, -1.21], ["Te", -0.22, -1.28, -2.83], ["Te", -3.17, -0.08, -0.71], ["Te", -0.47, -1.08, 3.24], ["Te", 1.95, -2.94, 1.14], ["Te", -0.89, 3.72, -0.73], ["Te", -2.63, -2.94, 1.2], ["Te", -0.83, -3.99, -0.73], ["Te", 1.9, 2.7, -2.74], ["Te", 4.14, 0.89, 1.21], ["Te", 1.85, 2.74, 3.22], ["Te", -2.66, 2.68, -2.73], ["Te", -0.33, 0.85, -4.72], ["Te", -2.66, 2.74, 3.3], ["Te", 4.17, -1.19, -2.78]], "-1": [["Te", 0.41, -0.57, -2.29], ["Te", -0.42, 2.22, 1.37], ["Te", -2.35, 1.4, -0.59], ["Te", 0.37, -2.82, -0.47], ["Te", 2.66, 1.28, -0.48], ["Te", 2.13, -1.65, 1.49], ["Te", -2.51, -1.5, 1.38], ["Te", 0.3, -0.55, 3.36], ["Te", -2.11, 3.49, -2.57], ["Te", 2.57, 3.32, -2.51], ["Te", -0.3, 2.35, -4.43], ["Te", -4.28, -2.62, -0.55], ["Te", -4.31, -0.53, -2.59], ["Te", 1.94, -1.53, -4.44], ["Te", 0.18, 5.09, -0.53], ["Te", -1.98, 3.4, 3.36]]}}}, "notes": {"on all the methods": ["Charges from +1 to −1 were calculated, in a supercell of 54 atoms whose images lie 13.4 Å apart. There, at one mean-value k-point, away from Γ, VASP relaxed 33 defect structures with PBEsol, and then, with r²SCAN+rVV10, the best at each charge that the defect held. A relaxation stops, often at its first step in the second functional, once it is predicted to gain under 4 meV more in the first or 8 meV in the second (16 after its first step), and that gain is counted. One that runs out of steps may have up to 50 meV left. The size correction (after Kumagai and Oba) uses a static permittivity of 37 to 52 by axis. Across a direct gap of only 0.37 eV that permittivity may be too large, and so the correction too small. It may also be unconverged. Of the structures in PBEsol, 24 began from random places, at charges of +1 and −1, and three of these came to no usable end. Where PBEsol left other forms near the best there, the lowest few were relaxed in r²SCAN+rVV10 too. Last, two in PBEsol began from the best structure of a nearby charge. That stage found no clearly lower state that is counted.", "Only its likeliest places and some random ones were calculated, so a lower one may have been missed.", "A guest that takes a host atom's site, and leaves that atom between the others, can count as this defect too, but the search often misses such forms. The values aren't compared with those of the two as separate defects, which may cost less.", "Only the nearest neighbours are listed, so longer bonds may be left out.", "Every value leaves out spin–orbit coupling, which in r²SCAN+rVV10 narrows the host's gap by 0.18 eV (56%).", "The host was relaxed with its symmetry kept. On a coarser k-mesh that both codes took, VASP's gap with the supercell's PAW files differs from our DFT code's in HSE06 by −0.056 eV (−9.1%), and in DD-RSH-CAM by −0.037 eV (−9.0%). The conduction-band bottom is set by our DFT code's gap, so depths below it from VASP's cells would change by as much against VASP's own.", "DD-RSH-CAM's share of exact exchange comes from the electronic permittivity in r²SCAN, and wasn't made self-consistent. Fitted to the screening in the random-phase approximation on r²SCAN's bands, its inverse range is 1.17 Å⁻¹.", "Spin–orbit coupling closes the host's gap in r²SCAN, or nearly does, and may invert its bands, so that gap's change may understate how far the edges move.", "The search can still miss a lower structure. In 91 settled defects of a random sample, twelve further random starting structures at each charge that they held lowered the least energy at some Fermi level by over 0.1 eV in 11, in r²SCAN's first supercell. The median of those falls was 0.4 eV (17% of the gap), and the largest 1.9 eV. Counting unstable charges too, 27 of 424 states fell by over 0.1 eV. This record's values include no such further random structures.", "To scale any error here, 0.1 eV is 16% of this crystal's gap in HSE06. The tests and other runs of ours that the methods' notes cite mostly used earlier builds of the programs."], "on r²SCAN+rVV10": ["Aligned by the mean electrostatic potential, HSE06's valence-band top lies 0.22 eV below r²SCAN+rVV10's, and its conduction-band bottom 0.10 eV above r²SCAN+rVV10's, whose gap is 0.29 eV with the supercell's settings. Unless it is said below, a deep level stays put while those edges move, so its depth changes by that edge's shift.", "With r²SCAN+rVV10, VASP also relaxed the states that are stable or nearly so in a larger supercell, of 117 atoms whose images lie 17.2 Å apart, and corrected them likewise. That changed their energies by +0.01 eV at +1 and +0.03 eV at −1. In that cell they and the perfect crystal were last relaxed with four k-points in place of one, which by itself changed their energies by up to 0.03 eV. The results include those changes, while the structures are the first cell's. Any other charge takes the change of the nearest one that was repeated. Counting from the valence-band top, the first cell alone gave (+1/−1) at 0.33 eV.", "The level (+1/−1) takes more than one electron at once (negative U), and there the charge 0 lies 0.27 eV higher by a hydrogen-like estimate.", "At a charge of −1, it has 4 Te at 2.40 to 2.88 Å. At a charge of +1, it has 2 Te at 2.16 to 2.31 Å, and 2 Te atoms have moved 0.7 to 0.8 Å away from it.", "From its element at 0 K, whatever else that would form, it costs 2.84 eV less.", "F₂ is taken as no richer than at 1000 K and 1 bar, and all else is at 0 K.", "The chemical potentials rest on energies at 0 K in r²SCAN+rVV10, by our DFT code, of the elements, the host and any competing phases, each relaxed within its symmetry and searched for lower magnetic states in small cells. Those phases were picked from lists of known and predicted crystals by earlier calculations and learned potentials' estimates, so one may have been missed. Unmeasured cells that seem to be only the host with a little of the guest weren't counted."], "on HSE06": ["Our DFT code then relaxed the perfect cell and two of the defect's structures in HSE06, on the same lattice but without dispersion forces. The perfect cell's atoms moved by up to 0.04 Å, which gained 0.23 eV, and the defect's structures were given the same moves beforehand. The valence-band top and the gap of 0.61 eV are HSE06's by our DFT code for the crystal's own cell, whose atoms were relaxed likewise, but on a k-mesh and with its symmetry kept. That hardly changed the gap.", "At each structure's end our DFT code searched for a lower electronic state, with the net spin free. The atoms were held in that search, so it can miss a state that is lower only once they have moved. For the states that count it found none more than 0.03 eV lower.", "With r²SCAN+rVV10, VASP also relaxed the states that are stable or nearly so in a larger supercell, of 117 atoms whose images lie 17.2 Å apart, and corrected them likewise. That changed their energies by +0.01 eV at +1 and +0.03 eV at −1. In that cell they and the perfect crystal were last relaxed with four k-points in place of one, which by itself changed their energies by up to 0.03 eV. HSE06 wasn't run in that cell, and its energies at those charges are given the same changes. Any other charge takes the change of the nearest one that was repeated.", "As the Fermi level rises through the gap, the defect's charge goes from +1 to −1. (+1/−1) lies 0.38 eV above the valence-band top and 0.23 eV below the conduction-band bottom. It takes more than one electron at once (negative U), and there the charge 0 lies 0.23 eV higher by a hydrogen-like estimate.", "Counting from the valence-band top, the study from r²SCAN+rVV10's energies, in the same gap, has (+1/−1) at 0.34 eV.", "At a charge of −1, it has 4 Te at 2.40 to 2.87 Å. At a charge of +1, it has 2 Te at 2.15 to 2.28 Å, and 2 Te atoms have moved 0.7 to 0.8 Å away from it.", "The defect's own relaxation in HSE06 gained 0.05 eV at +1 and 0.02 eV at −1."], "on DD-RSH-CAM": ["Our DFT code then relaxed the perfect cell and two of the defect's structures in DD-RSH-CAM, on the same lattice but without dispersion forces. The perfect cell's atoms moved by up to 0.01 Å, which gained 0.03 eV, and the defect's structures were given the same moves beforehand. The valence-band top and the gap of 0.41 eV are DD-RSH-CAM's by our DFT code for the crystal's own cell, whose atoms were relaxed likewise, but on a k-mesh and with its symmetry kept. That hardly changed the gap. DD-RSH-CAM's share of exact exchange falls from 100% at short range to 3% at long range, which is the inverse of the crystal's electronic permittivity, and is half way between at 0.4 Å.", "At each structure's end our DFT code searched for a lower electronic state, with the net spin free. The atoms were held in that search, so it can miss a state that is lower only once they have moved. For the states that count it found none more than 0.03 eV lower.", "With r²SCAN+rVV10, VASP also relaxed the states that are stable or nearly so in a larger supercell, of 117 atoms whose images lie 17.2 Å apart, and corrected them likewise. That changed their energies by +0.01 eV at +1 and +0.03 eV at −1. In that cell they and the perfect crystal were last relaxed with four k-points in place of one, which by itself changed their energies by up to 0.03 eV. DD-RSH-CAM wasn't run in that cell, and its energies at those charges are given the same changes. Any other charge takes the change of the nearest one that was repeated.", "As the Fermi level rises through the gap, the defect's charge goes from +1 to −1. (+1/−1) lies 0.29 eV above the valence-band top and 0.12 eV below the conduction-band bottom. It takes more than one electron at once (negative U), and there the charge 0 lies 0.12 eV higher by a hydrogen-like estimate.", "Counting from the valence-band top, the study from r²SCAN+rVV10's energies, in HSE06's gap of 0.6 eV, has (+1/−1) at 0.34 eV. That puts (+1/−1) 0.27 eV below HSE06's conduction-band bottom.", "At a charge of −1, it has 4 Te at 2.38 to 2.88 Å. At a charge of +1, it has 2 Te at 2.13 to 2.25 Å, and 2 Te atoms have moved 0.7 to 0.8 Å away from it.", "The defect's own relaxation in DD-RSH-CAM gained 0.06 eV at +1 and 0.01 eV at −1."]}, "run_times": ["HSE06 single point, with a search for lower states, in our DFT code (54 atoms): 1,209 s on 8 vCPUs (Intel Xeon).", "HSE06 relaxation, with a search for lower states, in our DFT code, 3 runs (54 to 55 atoms): 497 to 1,138 s each on 8 vCPUs (AMD EPYC, Intel Xeon).", "HSE06 band edges of the host in our DFT code, 2 runs (3 atoms): 18 to 67 s each on 16 vCPUs (AMD EPYC, Intel Xeon).", "HSE06 relaxation of the host's own cell in our DFT code (3 atoms): 12 s on 8 vCPUs (AMD EPYC).", "DD-RSH-CAM single point, with a search for lower states, in our DFT code (54 atoms): 1,422 s on 8 vCPUs (Intel Xeon).", "DD-RSH-CAM relaxation, with a search for lower states, in our DFT code, 3 runs (54 to 55 atoms): 802 to 3,130 s each on 8 vCPUs (Intel Xeon).", "DD-RSH-CAM band edges of the host in our DFT code, 2 runs (3 atoms): 42 to 87 s each on 16 vCPUs (AMD EPYC, Intel Xeon).", "DD-RSH-CAM relaxation of the host's own cell in our DFT code (3 atoms): 31 s on 8 vCPUs (Intel Xeon).", "HSE06 single point of a reference in our DFT code (2 atoms): 5 s on 8 vCPUs (AMD EPYC).", "r²SCAN+rVV10 single point, with a search for lower states, in our DFT code, 3 runs (54 to 55 atoms): 103 to 267 s each on 8 vCPUs (AMD EPYC, Intel Xeon).", "r²SCAN+rVV10 single point of a reference in our DFT code (2 atoms): 4 s on 8 vCPUs (AMD EPYC)."]}